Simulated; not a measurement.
{"formula": "Na2NiZr(P2O7)2", "space_group": "P1", "property": "band gap", "method": {"name": "HSE06, without phonons or spin–orbit coupling", "program": "dft", "known_error": "In our tests on 44 magnetic insulators of 3d metals, HSE06 missed the measured gap, mostly an edge of absorption, by 0.7 eV on average, and was usually too wide."}, "notes": ["Whether the gap is direct is judged in the zone of the magnetic cell, which is twice as large as the crystal's primitive cell and folds its bands.", "Excitations within a partly filled d shell can absorb light far below this gap.", "The remaining notes are on the crystal's structure and ground state.", "r²SCAN+U can choose the wrong magnetic order, or give one to a crystal that really has none."], "structure": {"cell": {"a": 6.503, "b": 6.531, "c": 6.903, "alpha": 65.69, "beta": 85.26, "gamma": 81.44}, "sites": [["Na", "1a", 0, 0, 0], ["Na", "1a", 0.2907, 0.3927, 0.6876], ["Ni", "1a", 0.447, 0.6138, 0.0499], ["Zr", "1a", 0.7607, 0.7858, 0.6059], ["P", "1a", 0.242, 0.9383, 0.5735], ["P", "1a", 0.4827, 0.0662, 0.157], ["P", "1a", 0.717, 0.353, 0.4628], ["P", "1a", 0.9728, 0.4944, 0.0592], ["O", "1a", 0.0494, 0.3419, 0.9518], ["O", "1a", 0.077, 0.7949, 0.5624], ["O", "1a", 0.129, 0.6294, 0.0869], ["O", "1a", 0.1623, 0.0977, 0.6713], ["O", "1a", 0.309, 0.077, 0.3348], ["O", "1a", 0.4132, 0.9306, 0.0499], ["O", "1a", 0.4341, 0.7672, 0.6842], ["O", "1a", 0.5017, 0.3101, 0.0126], ["O", "1a", 0.5098, 0.4646, 0.3633], ["O", "1a", 0.6827, 0.9461, 0.2877], ["O", "1a", 0.7116, 0.1058, 0.6158], ["O", "1a", 0.7752, 0.6597, 0.946], ["O", "1a", 0.7942, 0.4839, 0.576], ["O", "1a", 0.8871, 0.3394, 0.2898]], "relaxed_in": "r²SCAN+U (U = 2.4 eV on Ni)", "starting_structure": "a calculated one from the Alexandria database"}, "values": {"band_gap_eV": 5.6, "gap_type": "indirect, but nearly direct", "least_direct_gap_eV": 5.61, "sizes_of_the_largest_moments_within_atomic_spheres_μB": {"Ni": 1.75}}, "ground_state": {"method": "r²SCAN+U", "program": "dft", "energy_above_hull_meV_per_atom": 23, "band_gap_eV": 4.34, "magnetic_order": "antiferromagnetic"}, "run_times": {"this_property": ["HSE06 single point with band energies (44 atoms, 12 k-points, bands at 6 k-points, spin-polarised): 2.0 min on 16 vCPUs (AMD EPYC)."]}}